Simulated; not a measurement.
{"formula": "BaRh2B2", "space_group": "I4/mmm", "property": "Bader charges", "method": {"name": "r²SCAN, with Bader's analysis of the density", "program": "our DFT code", "known_error": "In our tests on over 100 crystals, our DFT code's and VASP's mean charges of an element differed by 0.01 e in the median, and by about 0.3 e at most, in perchlorates, where our DFT code's match a calculation with all the electrons."}, "notes": ["A Bader charge is not an oxidation state: in a salt it's usually smaller, and in an alloy it also counts how the atoms share the space.", "Our own script averages the atoms' charges, and gives any maximum of the density on a bond between two like atoms of a non-metal or metalloid to those atoms.", "Electrons between the atoms, as in an electride, count as an atom's unless the density has a maximum there."], "caution": "The crystal's structure or ground state is in some doubt; see the notes after the results.", "structure": {"cell": {"a": 3.908, "c": 11.454}, "sites": [["Ba", "2a", 0, 0, 0], ["Rh", "4d", 0, 0.5, 0.25], ["B", "4e", 0, 0, 0.3172]], "relaxed_in": "r²SCAN", "starting_structure": "a measured one from the Crystallography Open Database"}, "values": {"mean_charges_e": {"Ba": 1.3, "Rh": -0.43, "B": -0.22}, "mean_basin_volumes_Å3": {"Ba": 26.5, "Rh": 17.8, "B": 12.7}}, "ground_state": {"method": "r²SCAN", "program": "our DFT code", "energy_above_hull_meV_per_atom": 0, "magnetic_order": "none"}, "notes_on_the_results": {"notes": ["The remaining notes are on the crystal's structure and ground state.", "Learned potentials relaxed some other structures of this formula and put them higher, and DFT didn't calculate them, so one may still be lower."]}, "run_times": {"this_property": ["Our DFT code, r²SCAN single point with Bader charges (5 atoms, 972 k-points): 7 s on 4 vCPUs (AMD EPYC)."]}}